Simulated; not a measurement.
{"formula": "MgSe", "space_group": "R3m", "property": "dielectric response", "method": {"name": "r²SCAN perturbation theory for the field, and r²SCAN+rVV10 finite displacements for the vibrations, at 0 K", "program": "dft", "known_error": "In our tests against measurements, in r²SCAN, electronic permittivities of main-group and closed-shell compounds were typically 4% too high (65 crystals), and static ones under 20 were 4% off (85, mostly measured at room temperature)."}, "notes": ["The indices and the reflectance, at normal incidence, hold well below the gap and above the vibrations, and the polarisability is by Clausius and Mossotti's relation. A single permittivity is a mean over directions, and the single index and the reflectance follow from the mean electronic permittivity. The principal indices are listed lowest first, and the birefringence is their spread.", "Tensors have x along a and y in the plane of a and b, and a Born tensor is that of the atom at its site's listed position, with a row for each direction of the field. An element's sites are numbered in the structure's order.", "The listed frequencies are harmonic, at Γ and transverse, with each degenerate set given once. Stability away from Γ wasn't calculated.", "The static permittivity is for a cell that keeps its shape, so it leaves out any part from a piezoelectric strain.", "The remaining notes are on the crystal's structure and ground state.", "The gap in r²SCAN+rVV10 is typically 20 to 30% too narrow, by our tests."], "structure": {"cell": {"a": 4.202, "c": 30.66}, "sites": [["Mg", "3a", 0, 0, 0], ["Mg", "3a", 0, 0, 0.2218], ["Mg", "3a", 0, 0, 0.4443], ["Se", "3a", 0, 0, 0.0838], ["Se", "3a", 0, 0, 0.3058], ["Se", "3a", 0, 0, 0.5281]], "relaxed_in": "r²SCAN+rVV10", "starting_structure": "a calculated one from the Alexandria database"}, "values": {"static_permittivity": 6.65, "electronic_permittivity": 4.24, "ionic_permittivity": 2.41, "refractive_index": 2.06, "principal_refractive_indices": [2.055, 2.055, 2.069], "birefringence": 0.014, "reflectance_below_the_gap": 0.12, "electronic_polarisability_Å3_per_formula_unit": 6.46, "static_permittivity_tensor": [[6.55, 0, 0], [0, 6.55, 0], [0, 0, 6.86]], "electronic_permittivity_tensor": [[4.22, 0, 0], [0, 4.22, 0], [0, 0, 4.28]], "born_charges_e": [{"site": "Mg1", "mean": 1.89, "tensor": [[1.89, 0, 0], [0, 1.89, 0], [0, 0, 1.88]]}, {"site": "Mg2", "mean": 1.9, "tensor": [[1.87, 0, 0], [0, 1.87, 0], [0, 0, 1.97]]}, {"site": "Mg3", "mean": 1.89, "tensor": [[1.87, 0, 0], [0, 1.87, 0], [0, 0, 1.94]]}, {"site": "Se1", "mean": -1.9, "tensor": [[-1.88, 0, 0], [0, -1.88, 0], [0, 0, -1.94]]}, {"site": "Se2", "mean": -1.9, "tensor": [[-1.88, 0, 0], [0, -1.88, 0], [0, 0, -1.93]]}, {"site": "Se3", "mean": -1.89, "tensor": [[-1.88, 0, 0], [0, -1.88, 0], [0, 0, -1.91]]}], "infrared_active_frequencies_cm-1": [51, 53, 141, 143, 271, 274, 276, 278, 314, 318], "permittivity_that_each_adds": [0.0, 0.0, 0.0, 0.0, 0.86, 0.11, 0.06, 1.38, 0.0, 0.0], "other_optical_frequencies_cm-1": [], "highest_polar_longitudinal_frequency_cm-1": 346}, "measured": ["Measured on MgSe (rock-salt, Fm-3m): electronic permittivity 5.95.", "Measured on MgSe (halite type, Fm-3m): refractive index 2.48 (at 589 nm).", "Measured on MgSe (phase not stated): refractive index 2.44 (at 589 nm).", "Measured on MgSe (rock salt, Fm-3m): refractive index 2.44 (at 589 nm)."], "ground_state": {"method": "r²SCAN+rVV10", "program": "dft", "energy_above_hull_meV_per_atom": 20, "magnetic_order": "none"}, "notes_on_the_results": {"notes": ["Of the 2.41 that the ions add to the mean permittivity, 1.38 comes from the vibration at 278 cm⁻¹ (kinetic energy 77% Mg and 23% Se) and 0.86 from that at 271 cm⁻¹ (76% Mg and 24% Se). The polar vibrations' mean frequency, weighted by what each adds and taken over inverse squares, is 275 cm⁻¹.", "The lowest optical vibration's kinetic energy is 77% Se and 23% Mg, and the highest one's 88% Mg and 12% Se.", "The remaining notes are on the crystal's structure and ground state.", "The crystal lies 20 meV per atom above another structure of this formula, a measured one (COD 9008673) in space group Fm-3m."]}, "run_times": {"this_property": ["r²SCAN+rVV10 finite-difference Γ-point phonons with their ground state (6 atoms, 100 k-points): 27 s on 16 vCPUs (AMD EPYC).", "r²SCAN DFPT permittivity and Born charges with their ground state (6 atoms, 100 k-points, further k-points of its own for the field's response): 33 s on 4 vCPUs (AMD EPYC).", "Together these used 9.4 vCPU-minutes."]}}